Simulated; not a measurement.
{"formula": "Na4PrEr3S8", "space_group": "R-3m", "property": "relaxed structure and formation energy", "method": {"name": "r²SCAN", "program": "our DFT code", "known_error": "On compounds of trivalent lanthanides with 4f in the core in our tests, it missed measured volumes by 1.5% and five formation enthalpies by 0.1 eV per atom on average. Its competing phases and elements may have used any of our builds. Put on one zero, their energies agreed within 0.13 meV per atom in nine of ten, but about one magnetic run in fifty ended in another state."}, "notes": ["A learned potential took the relaxation's first steps, and DFT finished it. No distortion of lower symmetry was looked for, except any that an order of spins or orbitals brings, so the crystal may be unstable against one.", "The hull is built from a list of measured and predicted phases of these elements, in the same method. Most of those were relaxed by a learned potential and then loosely by DFT, which in a few left the potential's cell as it was.", "A label such as Na1 counts that element's sites, in the structure's order.", "The formation energy is relative to bcc Na, double hcp Pr, hcp Er (taken without spin, though weak 5d moments would lower that metal by about 20 meV per atom in r²SCAN with 4f frozen) and orthorhombic S₈.", "Our list of phases has no other structure of this formula, so none was compared.", "Pr and Er are calculated as trivalent, with their 4f electrons held in the core, so those moments and levels are left out. Their PAW files are pslibrary's, regenerated with an added f projector that was set by agreement with VASP.", "Holding 4f in the core leaves false steps in formation energy from one lanthanide to the next. The energy above the hull mostly cancels these steps. A frozen 4f shell overstates the lanthanides' contraction. In our r²SCAN tests against measured cells, insulators' volumes were typically 2% too large with Pr or Nd and 1 to 2% too small with Dy to Tm, against 0.5% too large with Y, La or Lu.", "The gap in r²SCAN is usually too narrow, but the 4f levels that are left out, above all Pr's and Tb's, can really lie inside a wide gap, and make the real one narrower still."], "caution": "Some of these results are doubtful; see the notes after them.", "structure": {"cell": {"a": 7.981, "c": 19.873}, "sites": [["Na", "3a", 0, 0, 0], ["Na", "9e", 0.5, 0, 0], ["Pr", "3b", 0, 0, 0.5], ["Er", "9d", 0.5, 0, 0.5], ["S", "6c", 0, 0, 0.2416], ["S", "18h", 0.1608, 0.8392, 0.09]], "relaxed_in": "r²SCAN", "before_relaxation": {"source": "a calculated one from the Alexandria database", "space_group": "R-3m", "cell": {"a": 8.009, "c": 20.073}, "sites": [["Na", "3a", 0, 0, 0], ["Na", "9e", 0.5, 0, 0], ["Pr", "3b", 0, 0, 0.5], ["Er", "9d", 0.5, 0, 0.5], ["S", "6c", 0, 0, 0.2411], ["S", "18h", 0.1612, 0.8388, 0.0906]]}}, "values": {"formation_energy_eV_per_atom": -2.12, "energy_above_hull_meV_per_atom": 10, "band_gap_eV": 2.62, "density_g_per_cm3": 4.5, "volume_Å3_per_atom": 22.84, "magnetic_order_without_4f_moments": "none", "dimensions_of_bonding": 3, "is_polar": false, "nearest_neighbours_Å": {"Er–S": 2.73, "Pr–S": 2.83, "Na–S": 2.85}, "neighbours": {"Na1": "6 S at 2.85 Å [NaS₆ octahedron, angles 85 to 95°]", "Na2": "6 S (2 at 2.94 and 4 at 2.95 Å) [NaS₆ octahedron, angles 85 to 95°]", "Pr": "6 S at 2.83 Å [PrS₆ octahedron, angles 86 to 94°]", "Er": "6 S (4 at 2.73 and 2 at 2.74 Å) [ErS₆ octahedron, angles 86 to 94°]", "S1": "3 Er at 2.74 Å and 3 Na at 2.94 Å", "S2": "2 Er at 2.73 Å, 1 Pr at 2.83 Å and 3 Na (1 at 2.85 and 2 at 2.95 Å)"}, "shortest_distances_of_other_pairs_Å": {"Na–Na": 3.99, "Pr–Er": 3.99, "Er–Er": 3.99}, "lowest_mixture_of_other_formulas": [{"formula": "NaErS2", "space_group": "R-3m", "share_of_atoms": 0.75, "formation_energy_eV_per_atom": -2.153, "structure_is_from": "the Materials Project"}, {"formula": "NaPrS2", "space_group": "R-3m", "share_of_atoms": 0.25, "formation_energy_eV_per_atom": -2.061, "structure_is_from": "the Materials Project"}], "energy_above_that_mixture_meV_per_atom": 10}, "notes_on_the_results": {"notes": ["Through its 6 S, Na1 shares edges with 6 Na and 6 Er, and corners with 6 Pr. Through its 6 S, Na2 shares edges with 6 Na, 2 Pr and 4 Er, and corners with 6 Er. Through its 6 S, Pr shares edges with 6 Na and 6 Er, and corners with 6 Na. Through its 6 S, Er shares edges with 6 Na, 2 Pr and 4 Er, and corners with 6 Na.", "No moments survive from a start with parallel spins.", "Whether the band gap is direct is left open, since the calculated cell is nearly 4 copies of a smaller one, whose bands it folds together."]}, "run_times": {"relaxation_and_ground_state": ["The learned potential PET-OMat, first guess at the structure, which DFT may not use (16 atoms): 5 s on 4 vCPUs (AMD EPYC).", "Our DFT code, r²SCAN single point, 2 runs (16 atoms): 10 s (3×3×3 k-mesh, spin-polarised) and 10 s (5×5×5 k-mesh) on 4 vCPUs (AMD EPYC).", "Our DFT code, r²SCAN relaxation (16 atoms, 3×3×3 k-mesh, 6 steps): 12 s on 4 vCPUs (AMD EPYC).", "Our DFT code, r²SCAN single point with band energies (16 atoms, 3×3×3 k-mesh, bands at 39 k-points): 32 s on 16 vCPUs (Intel Xeon).", "Our DFT code, r²SCAN single point with band energies (16 atoms, 3×3×3 k-mesh, bands at 3 k-points): 17 s on 4 vCPUs (Intel Xeon).", "Together these used 12 vCPU-minutes."]}}